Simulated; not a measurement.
{"formula": "BaZnP2O7", "space_group": "P-1", "property": "infrared spectrum", "method": {"name": "r²SCAN, from the harmonic vibrations at Γ and the Born charges", "program": "dft", "known_error": "In our tests of r²SCAN on 200 measured infrared and Raman lines of 41 crystals, half of the frequencies were within 1.6% and nine in ten within 7%, soft ones worst, but no intensity was compared with a measurement."}, "notes": ["By symmetry, the optical modes are 33Ag, seen in Raman spectra alone; and 30Au, seen in infrared spectra alone.", "The lines are at their harmonic, transverse frequencies. Stability away from Γ wasn't calculated. Intensities are areas, averaged over directions and for a mole of the formula as it's written. A relative one has the largest as 100, and is null where symmetry forbids the line. Only the main shares of the kinetic energy are given. A line with no motion named may still stretch bonds.", "The remaining notes are on the crystal's structure and ground state.", "The gap in r²SCAN is typically 20 to 30% too narrow, by our tests."], "values": {"infrared_active_lines": 30, "strongest_line_cm-1": 1057, "its_intensity_km_per_mol": 1262, "total_intensity_km_per_mol": 6834, "highest_polar_longitudinal_frequency_cm-1": 1260, "lines": [{"frequency_cm-1": 55, "symmetry": "Ag", "relative_intensity": null, "raman_active": true, "kinetic_energy": "Ba 42%, Zn 26%, O 23%"}, {"frequency_cm-1": 71, "symmetry": "Au", "relative_intensity": 3, "raman_active": false, "kinetic_energy": "Ba 48%, O 25%, Zn 20%"}, {"frequency_cm-1": 75, "symmetry": "Ag", "relative_intensity": null, "raman_active": true, "kinetic_energy": "Ba 66%, O 15%"}, {"frequency_cm-1": 97, "symmetry": "Ag", "relative_intensity": null, "raman_active": true, "kinetic_energy": "Ba 50%, O 31%, Zn 16%"}, {"frequency_cm-1": 97, "symmetry": "Au", "relative_intensity": 3, "raman_active": false, "kinetic_energy": "Ba 53%, O 22%, Zn 17%"}, {"frequency_cm-1": 104, "symmetry": "Ag", "relative_intensity": null, "raman_active": true, "kinetic_energy": "Ba 55%, Zn 25%, O 15%"}, {"frequency_cm-1": 114, "symmetry": "Ag", "relative_intensity": null, "raman_active": true, "kinetic_energy": "Ba 48%, O 28%"}, {"frequency_cm-1": 116, "symmetry": "Au", "relative_intensity": 7, "raman_active": false, "kinetic_energy": "O 64%, Zn 16%"}, {"frequency_cm-1": 126, "symmetry": "Ag", "relative_intensity": null, "raman_active": true, "kinetic_energy": "O 43%, Zn 28%, P 15%"}, {"frequency_cm-1": 128, "symmetry": "Ag", "relative_intensity": null, "raman_active": true, "kinetic_energy": "O 58%, Zn 22%"}, {"frequency_cm-1": 133, "symmetry": "Au", "relative_intensity": 0, "raman_active": false, "kinetic_energy": "O 45%, Zn 23%, Ba 19%"}, {"frequency_cm-1": 141, "symmetry": "Au", "relative_intensity": 13, "raman_active": false, "kinetic_energy": "O 43%, Ba 35%"}, {"frequency_cm-1": 144, "symmetry": "Ag", "relative_intensity": null, "raman_active": true, "kinetic_energy": "O 61%, P 24%"}, {"frequency_cm-1": 151, "symmetry": "Au", "relative_intensity": 6, "raman_active": false, "kinetic_energy": "O 53%, Ba 23%, Zn 20%"}, {"frequency_cm-1": 158, "symmetry": "Au", "relative_intensity": 4, "raman_active": false, "kinetic_energy": "O 73%, Zn 20%", "motion": "bends P₂O₇ groups"}, {"frequency_cm-1": 159, "symmetry": "Ag", "relative_intensity": null, "raman_active": true, "kinetic_energy": "O 80%"}, {"frequency_cm-1": 172, "symmetry": "Ag", "relative_intensity": null, "raman_active": true, "kinetic_energy": "O 53%, Zn 24%, P 20%"}, {"frequency_cm-1": 184, "symmetry": "Ag", "relative_intensity": null, "raman_active": true, "kinetic_energy": "O 61%, Zn 29%"}, {"frequency_cm-1": 192, "symmetry": "Au", "relative_intensity": 10, "raman_active": false, "kinetic_energy": "O 59%, Zn 30%"}, {"frequency_cm-1": 205, "symmetry": "Ag", "relative_intensity": null, "raman_active": true, "kinetic_energy": "O 69%, Zn 21%"}, {"frequency_cm-1": 208, "symmetry": "Au", "relative_intensity": 8, "raman_active": false, "kinetic_energy": "O 72%, Zn 22%"}, {"frequency_cm-1": 222, "symmetry": "Ag", "relative_intensity": null, "raman_active": true, "kinetic_energy": "O 74%"}, {"frequency_cm-1": 230, "symmetry": "Au", "relative_intensity": 4, "raman_active": false, "kinetic_energy": "O 66%, Zn 18%, P 15%"}, {"frequency_cm-1": 274, "symmetry": "Ag", "relative_intensity": null, "raman_active": true, "kinetic_energy": "O 68%, Zn 22%", "motion": "bends P₂O₇ groups"}, {"frequency_cm-1": 279, "symmetry": "Au", "relative_intensity": 2, "raman_active": false, "kinetic_energy": "O 88%", "motion": "bends P₂O₇ groups"}, {"frequency_cm-1": 287, "symmetry": "Au", "relative_intensity": 13, "raman_active": false, "kinetic_energy": "O 62%, Zn 33%"}, {"frequency_cm-1": 300, "symmetry": "Ag", "relative_intensity": null, "raman_active": true, "kinetic_energy": "O 70%, Zn 24%", "motion": "bends P₂O₇ groups"}, {"frequency_cm-1": 332, "symmetry": "Ag", "relative_intensity": null, "raman_active": true, "kinetic_energy": "O 91%", "motion": "bends P₂O₇ groups"}, {"frequency_cm-1": 340, "symmetry": "Au", "relative_intensity": 0, "raman_active": false, "kinetic_energy": "O 90%", "motion": "bends P₂O₇ groups"}, {"frequency_cm-1": 342, "symmetry": "Ag", "relative_intensity": null, "raman_active": true, "kinetic_energy": "O 90%", "motion": "bends P₂O₇ groups"}, {"frequency_cm-1": 350, "symmetry": "Au", "relative_intensity": 0, "raman_active": false, "kinetic_energy": "O 85%", "motion": "bends P₂O₇ groups"}, {"frequency_cm-1": 369, "symmetry": "Au", "relative_intensity": 1, "raman_active": false, "kinetic_energy": "O 80%", "motion": "bends P₂O₇ groups"}, {"frequency_cm-1": 379, "symmetry": "Ag", "relative_intensity": null, "raman_active": true, "kinetic_energy": "O 79%, P 21%", "motion": "bends P₂O₇ groups"}, {"frequency_cm-1": 460, "symmetry": "Au", "relative_intensity": 4, "raman_active": false, "kinetic_energy": "O 90%", "motion": "bends P₂O₇ groups"}, {"frequency_cm-1": 462, "symmetry": "Ag", "relative_intensity": null, "raman_active": true, "kinetic_energy": "O 91%", "motion": "bends P₂O₇ groups"}, {"frequency_cm-1": 479, "symmetry": "Au", "relative_intensity": 6, "raman_active": false, "kinetic_energy": "O 84%, P 16%", "motion": "bends P₂O₇ groups"}, {"frequency_cm-1": 482, "symmetry": "Ag", "relative_intensity": null, "raman_active": true, "kinetic_energy": "O 85%", "motion": "bends P₂O₇ groups"}, {"frequency_cm-1": 500, "symmetry": "Ag", "relative_intensity": null, "raman_active": true, "kinetic_energy": "O 78%, P 21%", "motion": "bends P₂O₇ groups"}, {"frequency_cm-1": 501, "symmetry": "Au", "relative_intensity": 3, "raman_active": false, "kinetic_energy": "O 79%, P 20%", "motion": "bends P₂O₇ groups"}, {"frequency_cm-1": 532, "symmetry": "Ag", "relative_intensity": null, "raman_active": true, "kinetic_energy": "O 74%, P 25%", "motion": "bends P₂O₇ groups"}, {"frequency_cm-1": 539, "symmetry": "Au", "relative_intensity": 4, "raman_active": false, "kinetic_energy": "O 72%, P 26%", "motion": "bends P₂O₇ groups"}, {"frequency_cm-1": 554, "symmetry": "Au", "relative_intensity": 43, "raman_active": false, "kinetic_energy": "O 67%, P 30%", "motion": "bends P₂O₇ groups"}, {"frequency_cm-1": 562, "symmetry": "Ag", "relative_intensity": null, "raman_active": true, "kinetic_energy": "O 65%, P 32%", "motion": "bends P₂O₇ groups"}, {"frequency_cm-1": 575, "symmetry": "Au", "relative_intensity": 18, "raman_active": false, "kinetic_energy": "O 71%, P 27%", "motion": "bends P₂O₇ groups"}, {"frequency_cm-1": 586, "symmetry": "Ag", "relative_intensity": null, "raman_active": true, "kinetic_energy": "O 73%, P 24%", "motion": "bends P₂O₇ groups"}, {"frequency_cm-1": 616, "symmetry": "Au", "relative_intensity": 1, "raman_active": false, "kinetic_energy": "O 84%, P 16%", "motion": "bends P₂O₇ groups"}, {"frequency_cm-1": 617, "symmetry": "Ag", "relative_intensity": null, "raman_active": true, "kinetic_energy": "O 85%", "motion": "bends P₂O₇ groups"}, {"frequency_cm-1": 753, "symmetry": "Au", "relative_intensity": 12, "raman_active": false, "kinetic_energy": "O 53%, P 47%", "motion": "stretches P–O symmetrically"}, {"frequency_cm-1": 770, "symmetry": "Ag", "relative_intensity": null, "raman_active": true, "kinetic_energy": "O 58%, P 42%", "motion": "stretches P–O symmetrically"}, {"frequency_cm-1": 914, "symmetry": "Ag", "relative_intensity": null, "raman_active": true, "kinetic_energy": "O 77%, P 23%", "motion": "stretches P–O antisymmetrically"}, {"frequency_cm-1": 915, "symmetry": "Au", "relative_intensity": 63, "raman_active": false, "kinetic_energy": "O 76%, P 24%", "motion": "stretches P–O"}, {"frequency_cm-1": 969, "symmetry": "Au", "relative_intensity": 50, "raman_active": false, "kinetic_energy": "O 81%, P 19%", "motion": "stretches P–O"}, {"frequency_cm-1": 978, "symmetry": "Ag", "relative_intensity": null, "raman_active": true, "kinetic_energy": "O 92%", "motion": "stretches P–O"}, {"frequency_cm-1": 999, "symmetry": "Au", "relative_intensity": 33, "raman_active": false, "kinetic_energy": "O 86%", "motion": "stretches P–O"}, {"frequency_cm-1": 1014, "symmetry": "Ag", "relative_intensity": null, "raman_active": true, "kinetic_energy": "O 64%, P 36%", "motion": "stretches P–O antisymmetrically"}, {"frequency_cm-1": 1036, "symmetry": "Au", "relative_intensity": 4, "raman_active": false, "kinetic_energy": "O 64%, P 36%", "motion": "stretches P–O"}, {"frequency_cm-1": 1045, "symmetry": "Ag", "relative_intensity": null, "raman_active": true, "kinetic_energy": "O 74%, P 26%", "motion": "stretches P–O"}, {"frequency_cm-1": 1057, "symmetry": "Au", "relative_intensity": 100, "raman_active": false, "kinetic_energy": "O 62%, P 38%", "motion": "stretches P–O antisymmetrically"}, {"frequency_cm-1": 1063, "symmetry": "Ag", "relative_intensity": null, "raman_active": true, "kinetic_energy": "O 59%, P 41%", "motion": "stretches P–O antisymmetrically"}, {"frequency_cm-1": 1136, "symmetry": "Ag", "relative_intensity": null, "raman_active": true, "kinetic_energy": "O 58%, P 42%", "motion": "stretches P–O antisymmetrically"}, {"frequency_cm-1": 1140, "symmetry": "Au", "relative_intensity": 58, "raman_active": false, "kinetic_energy": "O 56%, P 44%", "motion": "stretches P–O antisymmetrically"}, {"frequency_cm-1": 1208, "symmetry": "Au", "relative_intensity": 65, "raman_active": false, "kinetic_energy": "O 58%, P 42%", "motion": "stretches P–O antisymmetrically"}, {"frequency_cm-1": 1220, "symmetry": "Ag", "relative_intensity": null, "raman_active": true, "kinetic_energy": "O 57%, P 43%", "motion": "stretches P–O antisymmetrically"}]}, "structure": {"cell": {"a": 5.311, "b": 7.357, "c": 7.595, "alpha": 102.57, "beta": 92.5, "gamma": 94.11}, "sites": [["Ba", "2i", 0.2018, 0.2765, 0.4317], ["Zn", "2i", 0.2007, 0.1119, 0.8946], ["P", "2i", 0.2972, 0.7689, 0.2855], ["P", "2i", 0.2949, 0.6887, 0.8998], ["O", "2i", 0.0677, 0.8857, 0.2974], ["O", "2i", 0.1112, 0.8447, 0.9061], ["O", "2i", 0.2153, 0.5218, 0.7534], ["O", "2i", 0.2702, 0.6275, 0.0901], ["O", "2i", 0.2951, 0.6521, 0.426], ["O", "2i", 0.4315, 0.2311, 0.1031], ["O", "2i", 0.4559, 0.1087, 0.7033]], "relaxed_in": "r²SCAN", "starting_structure": "a measured one from the Crystallography Open Database"}, "ground_state": {"method": "r²SCAN", "program": "dft", "energy_above_hull_meV_per_atom": 0, "magnetic_order": "none"}, "notes_on_the_results": {"notes": ["The Born charges, as means over directions and each element's atoms, are 2.79 for Ba, 2.26 for Zn, 3.43 for P and −1.70 for O."]}, "run_times": {"this_property": ["r²SCAN DFPT Γ-point phonons, permittivity and Born charges with their ground state (22 atoms, 36 k-points, further k-points of its own for the field's response): 50 s on 16 vCPUs (AMD EPYC)."]}}